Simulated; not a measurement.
{"formula": "La3Pd5Si", "space_group": "Imma", "property": "electric field gradients and quadrupole couplings", "method": {"name": "r²SCAN", "program": "our DFT code", "known_error": "In our tests on 74 crystals, 83 quadrupole couplings of various elements lay typically 10% from the measured ones, and within 25% four times in five, though small ones can be far off."}, "notes": ["The gradients are for atoms at rest. Vzz is the tensor's principal value of largest size. A coupling is the size of eQVzz/h, for the isotope's tabulated quadrupole moment Q (Stone, IAEA, INDC(NDS)-0833, 2021). A site's number counts its element's sites in the structure's order."], "caution": "Some of these results are doubtful; see the notes after them.", "values": {"sites": {"La1": {"Vzz_1e21_V_per_m2": 5.61, "asymmetry": 0.52, "Vzz_axis": "along b", "isotope": "139La", "quadrupole_coupling_size_MHz": 28.0, "highest_NQR_line_MHz": 5.82}, "La2": {"Vzz_1e21_V_per_m2": -4.82, "asymmetry": 0.82, "Vzz_axis": "towards a neighbouring Si", "isotope": "139La", "quadrupole_coupling_size_MHz": 24.0, "highest_NQR_line_MHz": 4.77}, "Pd1": {"Vzz_1e21_V_per_m2": -9.43, "asymmetry": 0.3, "isotope": "105Pd", "quadrupole_coupling_size_MHz": 150, "highest_NQR_line_MHz": 44.4}, "Pd2": {"Vzz_1e21_V_per_m2": -9.99, "asymmetry": 0.94, "isotope": "105Pd", "quadrupole_coupling_size_MHz": 159, "highest_NQR_line_MHz": 42.6}, "Si": {"Vzz_1e21_V_per_m2": 0.41, "asymmetry": 0.06}}}, "structure": {"cell": {"a": 7.476, "b": 13.204, "c": 7.683}, "sites": [["La", "4e", 0, 0.25, 0.6321], ["La", "8h", 0, 0.0489, 0.2693], ["Pd", "4c", 0.25, 0.25, 0.25], ["Pd", "16j", 0.1975, 0.1082, 0.9373], ["Si", "4e", 0, 0.25, 0.0378]], "relaxed_in": "r²SCAN", "starting_structure": "a calculated one from the Materials Project"}, "ground_state": {"method": "r²SCAN", "program": "our DFT code", "energy_above_hull_meV_per_atom": 0, "magnetic_order": "none"}, "notes_on_the_results": {"notes": ["The gradient at Pd1 and Pd2 is what is left of large parts that cancel. In our repeats of gradients over 0.3 × 10²¹ V/m² that passed our other checks, our DFT code's and VASP's sizes differed by over a quarter at 3 of 36 sites of Pd and 12 of 55 of Pt.", "At Pd1, Pd2 and Si, a coarser mesh of k-points may change the gradient by up to a quarter, or by 0.04 × 10²¹ V/m² where it is small.", "Where the asymmetry is near 1, Vzz's sign and axis say little."]}, "run_times": {"this_property": ["Our DFT code, r²SCAN single point with electric field gradients, 2 runs (18 atoms): 18 s (245 k-points) and 32 s (576 k-points) on 16 vCPUs (AMD EPYC)."]}}